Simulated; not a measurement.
{"property": "hyperfine couplings of a paramagnetic defect, as ESR and ENDOR would see them", "host": "θ-Al₂O₃", "formula": "Al2O3", "defect": "Hf on a site of Al", "symbol": "Hf_Al", "charge": 0, "spin_S": "1/2", "lies_on": "site 2 of Al's 2 kinds (6 O at a mean 1.93 Å in the crystal)", "method": "Every coupling is calculated by DFT, and not measured, in the plane-wave PAW program VASP 6.6.1 (a patched build), with the tensors as in Szász, Hornos, Marsman and Gali (Phys. Rev. B 88, 075202). Each is under its method's name: the screened hybrid HSE06; DD-PBE0, an unscreened hybrid with a share of 1/ε∞ = 0.332 of exact exchange (with ε∞ from r²SCAN in our DFT code); the meta-GGA r²SCAN; or the GGA PBEsol. With less exact exchange a trapped carrier tends to spread further. The cell has 190 sites, on r²SCAN's lattice from our DFT code, with the Γ point alone, a cutoff of 400 eV and the PAW files Al_GW, Hf_sv and O. The starting structure and the spin came from an earlier search over sites, shapes and spins, in r²SCAN and HSE06 in our DFT code. HSE06 relaxed it at that spin, aiming at forces under 0.05 eV/Å. Each method was then made self-consistent at that one structure and spin, from HSE06's orbitals. The contact term includes VASP's perturbative term for the core's polarisation at O, which VASP finds with a GGA's potential in every method. It leaves out the frozen core's polarisation at Al and Hf. No quadrupole coupling is given for Hf, as the field gradient there depends too much on the PAW file or on spin–orbit coupling. The calculation is scalar-relativistic, with no spin–orbit coupling, and so has no g shift and no orbital term. It has no vibrations either. Nuclear spins, moments and abundances are from EasySpin's table, after Stone (IAEA INDC(NDS)-0658 and 0650).", "lab_check": "Couplings of a host's own d metal, or of a guest like it, with spin in its d shell are hardly checked, and may be as poor as those of other transition metals. For transition-metal guests' own nuclei, the method missed its check against 28 measured couplings: HSE06's median error in a coupling's size was 39%, with 8 within 30%. DD-PBE0's was 39%, r²SCAN's 51% and PBEsol's 48%. Even the 16 d³ and d⁵ ions of V to Fe, which have little orbital moment, were all too small in size in HSE06, by 30 to 57%. The 5 d⁷ and d⁸ ions of Co, Ni and Cu, whose orbital term is left out, were all too large, by 15 to 216%. For nuclei other than transition-metal guests' own, the method passed its check against 73 measured couplings of 45 centres: HSE06's median error in a coupling's size was 7%, with 65 within 30%. DD-PBE0's was 7%, r²SCAN's 10% and PBEsol's 19%. HSE06's median error in 16 measured quadrupole couplings' sizes was 8%, and 58 of 71 centres had the point group of their source's model. Signs weren't checked, and many of the measured values were read from abstracts or from others' tables. Another 8 measured centres have no finished calculation.", "known_error": "In tests in HSE06 on a few centres, the largest coupling of the atom with the most spin changed by up to 7% in a cell twice as large (5 centres, in SiC, AlN, Si₃N₄ and HfO₂), by up to 3% with a higher cutoff and finer grids (9 centres), and by under 1% when relaxed further (10). In the first two of those tests, weaker couplings changed by up to 11% and 6%. All of those were at the Γ point. For five more centres in smaller cells of InGaZnO₄, In₂O₃ and ZnO, three of them at a mean-value point, the higher cutoff and finer grids changed none by over 4%. In narrower gaps the spin reaches further, and the errors are larger: for Se⁺ in Si, in PBEsol, 512 sites on a mesh changed the nearest Si's coupling by about 20%, and a weaker one by over a factor of two. Each PAW file was tested on a few small radicals or free ions, against all-electron X2C in PySCF in the same functional, with the coupling's operator by our own code. Each isotope below has VASP's error in a for the worst test with s-like spin, and for the worst with pure p or d spin, whose a comes from polarisation alone, where there was such a test. Those errors are percentages of the all-electron HSE06 value, and a positive one lies on the side away from zero. With p or d spin, much of r²SCAN's and PBEsol's difference from HSE06 in a is this error in the core's treatment, so b and the atoms' spins compare the functionals more fairly. The field gradients weren't tested in that way. Quadrupole couplings of B, Zn, Ga, Ge and In may be somewhat off. Searching 61 defects again, with three times the random moves, found a lower state at 7 of their 183 stable charges (4%).", "definitions": "Couplings are for H = S·A·I, with the state's whole spin S, and include the sign of the isotope's magnetic moment. The isotropic part a is the contact term. The axial part b is half of the dipolar principal value of largest size, so an axial tensor has a + 2b along its axis and a − b across it. At g = 2, 28.0 MHz splits a line by 1 mT. Vzz is the electric field gradient's principal value of largest size, and η is |Vxx − Vyy|/|Vzz|. In the methods other than HSE06, b and Vzz are from the principal values whose axes lie nearest to HSE06's. An atom's spin is the net spin, in electrons, of all the space that is nearer to it than to any other atom, so a vacancy's is shared among its neighbours. The parts by angular momentum are those within its PAW sphere, which misses much of a diffuse orbital and can take in some of a neighbour's. Places are in Å from the defect's middle. They and the axes are in the Cartesian frame of the primitive cell below. A small v is a vacancy.", "notes": ["Spin lies in the d shell of Hf. Except in high-spin d⁵ and octahedral d³, the missing orbital term can change its couplings by up to a factor of three, or even their sign.", "The quadrupole coupling of Al may be somewhat too small, through its PAW file."], "structure_in_HSE06": {"in_words": "One Hf lies on a 6-fold site of Al, with 6 O at 2.04 to 2.25 Å.", "atoms_as_element_x_y_z_spin": ["Hf 0.00 0.00 0.00 0.43", "O -0.30 1.77 0.96 0.08", "O -0.30 -1.77 0.96 0.08", "O 2.03 0.00 0.16 0.00", "O -1.90 0.00 -0.86 0.00", "O 0.18 1.57 -1.61 0.02", "O 0.18 -1.57 -1.61 0.02"]}, "spin_on_all_atoms_by_element": {"HSE06": {"Al": 0.21, "Hf": 0.43, "O": 0.35}, "DD-PBE0": {"Al": 0.21, "Hf": 0.44, "O": 0.35}, "r²SCAN": {"Al": 0.22, "Hf": 0.42, "O": 0.36}, "PBEsol": {"Al": 0.25, "Hf": 0.36, "O": 0.39}}, "isotopes": {"¹⁷⁷Hf": {"I": "7/2", "γ/2π_MHz/T": 1.728, "Q_barn": 3.37, "natural_abundance_percent": 18.6, "tests_on_radicals": {"with pure d spin": "none", "with s-like spin": {"all_electron_a_in_HSE06_MHz": 511, "VASP's_error_percent": {"HSE06": 10, "r²SCAN": 10, "PBEsol": 12}}, "VASP's_error_in_b_in_HSE06_percent": -7}}, "¹⁷O": {"I": "5/2", "γ/2π_MHz/T": -5.774, "Q_barn": -0.0256, "natural_abundance_percent": 0.038, "tests_on_radicals": {"with s-like spin": {"all_electron_a_in_HSE06_MHz": -275, "VASP's_error_percent": {"HSE06": 3, "r²SCAN": 15, "PBEsol": 6}}, "with pure p spin": {"all_electron_a_in_HSE06_MHz": -58.8, "VASP's_error_percent": {"HSE06": 5, "r²SCAN": 69, "PBEsol": 19}}, "VASP's_error_in_b_in_HSE06_percent": 2}}, "²⁷Al": {"I": "5/2", "γ/2π_MHz/T": 11.103, "Q_barn": 0.1466, "natural_abundance_percent": 100.0, "tests_on_radicals": {"with s-like spin": {"all_electron_a_in_HSE06_MHz": 640, "VASP's_error_percent": {"HSE06": -1, "r²SCAN": -5, "PBEsol": 0}}, "with pure p spin": {"all_electron_a_in_HSE06_MHz": -118, "VASP's_error_percent": {"HSE06": 4, "r²SCAN": 11, "PBEsol": -4}}, "VASP's_error_in_b_in_HSE06_percent": 0}}}, "about_the_shells": "No symmetry was imposed on the runs. The approximate point group has those of the crystal's operations that keep the nearby atoms within 0.07 Å (0.2 Å in a flexible network, if its bonds match), and the main spins and their couplings within 15%, in HSE06 or on a mesh if one was run. Spins and tensors are averaged over it, since the supercell and its k-point often have less symmetry than the defect. Where they split like nuclei by more than that, the group found is too low. A shell is the nuclei of one element that lie about as far from the defect's middle and whose principal values match within about 5% of the largest, by symmetry or by chance. Its values are their mean, and its place, neighbours and axis are those of one of them. Only the defect's own atoms, those with the most spin and the most strongly coupled are given, and none that lies nearly as close to the defect's image in the next cell. The values are for one frozen structure, whose spin can be gathered on fewer atoms than ESR finds. A real centre that hops or tunnels between like distortions shows their average, and one on another of the host's sites may differ.", "approximate_point_group": "Cs", "shells": [{"nucleus": "¹⁷⁷Hf", "count": 1, "role": "the defect's own and the one with the most spin in HSE06", "place_Å": "0.00 0.00 0.00", "neighbours": "6 O at 2.04 to 2.25 Å", "spin_on_each_atom": {"HSE06": 0.432, "DD-PBE0": 0.444, "r²SCAN": 0.42, "PBEsol": 0.365}, "spin_in_its_sphere_in_HSE06": {"s": 0.009, "p": 0.006, "d": 0.342}, "isotropic_a_MHz": {"HSE06": 227, "DD-PBE0": 224, "r²SCAN": 226, "PBEsol": 238}, "axial_b_MHz": {"HSE06": -11.1, "DD-PBE0": -11.3, "r²SCAN": -9.11, "PBEsol": -10.4}, "principal_values_in_HSE06_MHz": [246, 231, 205], "axis_of_b_in_HSE06": "0.99 0.00 0.12"}, {"nucleus": "¹⁷O", "count": 1, "place_Å": "1.15 0.00 2.94", "from_the_nearest_atom_with_the_most_spin_Å": 3.15, "neighbours": "3 Al at 1.78 to 1.84 Å", "spin_on_each_atom": {"HSE06": 0.079, "DD-PBE0": 0.079, "r²SCAN": 0.082, "PBEsol": 0.077}, "spin_in_its_sphere_in_HSE06": {"s": 0.01, "p": 0.04}, "isotropic_a_MHz": {"HSE06": -98.3, "DD-PBE0": -96.5, "r²SCAN": -104, "PBEsol": -104}, "core's_part_of_a_in_HSE06_MHz": 5.53, "axial_b_MHz": {"HSE06": -9.19, "DD-PBE0": -9.31, "r²SCAN": -9.67, "PBEsol": -8.45}, "principal_values_in_HSE06_MHz": [-117, -89.6, -88.6], "axis_of_b_in_HSE06": "0.64 0.00 0.77", "quadrupole_coupling_eQVzz/h_MHz": {"HSE06": 3.49, "DD-PBE0": 3.52, "r²SCAN": 3.32, "PBEsol": 3.2}, "η_in_HSE06": 0.21}, {"nucleus": "²⁷Al", "count": 2, "place_Å": "0.07 -3.04 -0.28", "from_the_nearest_atom_with_the_most_spin_Å": 3.05, "neighbours": "6 O at 1.81 to 1.99 Å", "spin_on_each_atom": {"HSE06": 0.01, "DD-PBE0": 0.01, "r²SCAN": 0.011, "PBEsol": 0.012}, "spin_in_its_sphere_in_HSE06": {"s": 0.007, "p": 0.003, "d": 0.002}, "isotropic_a_MHz": {"HSE06": 65.4, "DD-PBE0": 61.1, "r²SCAN": 67.6, "PBEsol": 82.9}, "axial_b_MHz": {"HSE06": 1.72, "DD-PBE0": 1.74, "r²SCAN": 1.74, "PBEsol": 1.56}, "principal_values_in_HSE06_MHz": [68.8, 63.9, 63.5], "axis_of_b_in_HSE06": "-0.20 0.84 0.50", "quadrupole_coupling_eQVzz/h_MHz": {"HSE06": -4.93, "DD-PBE0": -5.01, "r²SCAN": -4.72, "PBEsol": -4.57}, "η_in_HSE06": 0.6}, {"nucleus": "¹⁷O", "count": 2, "place_Å": "-0.30 -1.77 0.96", "from_the_nearest_atom_with_the_most_spin_Å": 2.04, "neighbours": "2 Al at 1.76 to 1.81 Å and 1 Hf at 2.04 Å", "spin_on_each_atom": {"HSE06": 0.078, "DD-PBE0": 0.078, "r²SCAN": 0.079, "PBEsol": 0.073}, "spin_in_its_sphere_in_HSE06": {"s": 0.003, "p": 0.026}, "isotropic_a_MHz": {"HSE06": -27.8, "DD-PBE0": -27.2, "r²SCAN": -35.8, "PBEsol": -31.5}, "core's_part_of_a_in_HSE06_MHz": 4.56, "axial_b_MHz": {"HSE06": -8.19, "DD-PBE0": -8.31, "r²SCAN": -8.3, "PBEsol": -7.33}, "principal_values_in_HSE06_MHz": [-44.2, -19.8, -19.4], "axis_of_b_in_HSE06": "-0.15 0.56 0.82", "quadrupole_coupling_eQVzz/h_MHz": {"HSE06": -1.39, "DD-PBE0": -1.4, "r²SCAN": -1.27, "PBEsol": -1.32}, "η_in_HSE06": 0.39}, {"nucleus": "²⁷Al", "count": 1, "place_Å": "2.96 0.00 3.24", "from_the_nearest_atom_with_the_most_spin_Å": 4.39, "neighbours": "6 O at 1.84 to 2.00 Å", "spin_on_each_atom": {"HSE06": 0.007, "DD-PBE0": 0.007, "r²SCAN": 0.008, "PBEsol": 0.009}, "spin_in_its_sphere_in_HSE06": {"s": 0.003, "p": 0.003, "d": 0.001}, "isotropic_a_MHz": {"HSE06": 32.5, "DD-PBE0": 29.0, "r²SCAN": 35.9, "PBEsol": 47.5}, "axial_b_MHz": {"HSE06": 1.44, "DD-PBE0": 1.4, "r²SCAN": 1.5, "PBEsol": 1.41}, "principal_values_in_HSE06_MHz": [35.4, 31.2, 30.9], "axis_of_b_in_HSE06": "1.00 0.00 -0.03", "quadrupole_coupling_eQVzz/h_MHz": {"HSE06": 4.36, "DD-PBE0": 4.4, "r²SCAN": 4.14, "PBEsol": 4.19}, "η_in_HSE06": 0.94}, {"nucleus": "¹⁷O", "count": 1, "place_Å": "-2.72 0.00 2.08", "from_the_nearest_atom_with_the_most_spin_Å": 3.43, "neighbours": "3 Al at 1.75 to 1.88 Å", "spin_on_each_atom": {"HSE06": 0.04, "DD-PBE0": 0.039, "r²SCAN": 0.039, "PBEsol": 0.042}, "spin_in_its_sphere_in_HSE06": {"s": 0.003, "p": 0.011}, "isotropic_a_MHz": {"HSE06": -29.1, "DD-PBE0": -27.9, "r²SCAN": -31.2, "PBEsol": -37.5}, "core's_part_of_a_in_HSE06_MHz": 1.5, "axial_b_MHz": {"HSE06": -2.67, "DD-PBE0": -2.7, "r²SCAN": -2.98, "PBEsol": -2.6}, "principal_values_in_HSE06_MHz": [-34.5, -26.5, -26.4], "axis_of_b_in_HSE06": "0.95 0.00 -0.32", "quadrupole_coupling_eQVzz/h_MHz": {"HSE06": 2.95, "DD-PBE0": 2.96, "r²SCAN": 2.8, "PBEsol": 2.7}, "η_in_HSE06": 0.23}, {"nucleus": "²⁷Al", "count": 2, "place_Å": "0.14 -1.43 2.63", "from_the_nearest_atom_with_the_most_spin_Å": 3.0, "neighbours": "4 O at 1.76 to 1.79 Å", "spin_on_each_atom": {"HSE06": 0.087, "DD-PBE0": 0.086, "r²SCAN": 0.087, "PBEsol": 0.086}, "spin_in_its_sphere_in_HSE06": {"s": 0.002, "p": 0.009, "d": 0.01}, "isotropic_a_MHz": {"HSE06": 12.2, "DD-PBE0": 8.24, "r²SCAN": 15.2, "PBEsol": 30.8}, "axial_b_MHz": {"HSE06": 5.57, "DD-PBE0": 5.43, "r²SCAN": 5.6, "PBEsol": 5.53}, "principal_values_in_HSE06_MHz": [23.4, 7.09, 6.21], "axis_of_b_in_HSE06": "-0.30 0.91 -0.29", "quadrupole_coupling_eQVzz/h_MHz": {"HSE06": -5.03, "DD-PBE0": -5.08, "r²SCAN": -4.76, "PBEsol": -4.86}, "η_in_HSE06": 0.93}, {"nucleus": "¹⁷O", "count": 2, "place_Å": "0.18 -1.57 -1.61", "from_the_nearest_atom_with_the_most_spin_Å": 2.25, "neighbours": "3 Al at 1.80 to 1.99 Å and 1 Hf at 2.25 Å", "spin_on_each_atom": {"HSE06": 0.018, "DD-PBE0": 0.018, "r²SCAN": 0.019, "PBEsol": 0.019}, "spin_in_its_sphere_in_HSE06": {"s": 0.001, "p": 0.004}, "isotropic_a_MHz": {"HSE06": -13.0, "DD-PBE0": -11.9, "r²SCAN": -15.7, "PBEsol": -19.3}, "core's_part_of_a_in_HSE06_MHz": 0.43, "axial_b_MHz": {"HSE06": -1.19, "DD-PBE0": -1.22, "r²SCAN": -1.41, "PBEsol": -1.13}, "principal_values_in_HSE06_MHz": [-15.4, -12.0, -11.6], "axis_of_b_in_HSE06": "0.08 0.99 0.15", "quadrupole_coupling_eQVzz/h_MHz": {"HSE06": 1.36, "DD-PBE0": 1.38, "r²SCAN": 1.29, "PBEsol": 1.19}, "η_in_HSE06": 0.88}], "agreement_between_methods": {"about": "Each is against HSE06. The overlap is 1 − Σ|s − s′|/Σ(|s| + |s′|) over all atoms, and is 1 where their spins are the same. The counts and the mean are over the shells above that have a principal value of 5 MHz or more in HSE06, and the mean is of the changes' sizes, in the principal value whose axis lies nearest to that of HSE06's largest.", "DD-PBE0": {"overlap_of_the_atoms'_spins": 0.99, "shells_with_the_same_sign_of_a": "8 of 8", "same_strongest_shell": true, "mean_change_in_the_largest_principal_value_percent": 6}, "r²SCAN": {"overlap_of_the_atoms'_spins": 0.98, "shells_with_the_same_sign_of_a": "8 of 8", "same_strongest_shell": true, "mean_change_in_the_largest_principal_value_percent": 10}, "PBEsol": {"overlap_of_the_atoms'_spins": 0.92, "shells_with_the_same_sign_of_a": "8 of 8", "same_strongest_shell": true, "mean_change_in_the_largest_principal_value_percent": 28}}, "host_crystal": {"space_group": "C2/m", "primitive_cell_Å": ["0.0000 2.9100 0.0000", "-1.3533 0.0000 5.4554", "5.9045 -1.4550 -0.0128"], "supercell_matrix": [[4, -1, 0], [1, -1, -2], [3, 2, 1]], "nearest_image_Å": 12.9}, "run_times": ["a rough start in PBEsol or PBEsol+U, an HSE06 relaxation, and the couplings in HSE06 and then in the three other methods, in VASP (190 atoms): 6,079 s on 16 vCPUs (AMD EPYC)."]}